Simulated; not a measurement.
{"formula": "Np2N2Se", "space_group": "P-3m1", "property": "band gap", "method": {"name": "HSE06, without phonons or spin–orbit coupling", "program": "dft", "known_error": "We have no test on such magnets, and in our tests on four magnetic dioxides of actinides HSE06 missed the measured gap by 0.3 eV on average."}, "notes": ["Spin–orbit coupling, which is left out, splits a partly filled f shell, and may change this gap markedly.", "The remaining notes are on the crystal's structure and ground state.", "A partly filled 5f shell has several states in r²SCAN, and a calculation can end in one that is up to 0.1 eV per atom above the lowest, with another gap and another ranking of the magnetic orders.", "The ground state's moments on neptunium are the spins alone, without the orbital moments that spin–orbit coupling brings. The real moments on neptunium, and their order, may be quite different, or they may vanish.", "r²SCAN puts the filled 5f levels of neptunium too high and the empty ones too low, so the real gap may be much wider than r²SCAN's.", "r²SCAN can choose the wrong magnetic order, or give one to a crystal that really has none."], "caution": "The crystal's structure or ground state is in some doubt; see the notes after the results.", "values": {"band_gap_eV": 1.72, "gap_type": "direct", "valence_top_at": "K", "conduction_bottom_at": "K", "least_direct_gap_eV": 1.72, "band_gap_with_spin_orbit_eV": null}, "structure": {"cell": {"a": 3.826, "c": 7.026}, "sites": [["Np", "2d", "1/3", "2/3", 0.2955], ["N", "2d", "1/3", "2/3", 0.6274], ["Se", "1a", 0, 0, 0]], "relaxed_in": "r²SCAN", "starting_structure": "a calculated one, made by putting other elements into a structure from the Materials Project or the Crystallography Open Database and relaxing it with the learned potential PET-OMat"}, "ground_state": {"method": "r²SCAN", "program": "dft", "energy_above_hull_meV_per_atom": 0, "band_gap_eV": 0.62, "band_gap_with_spin_orbit_eV": 0.46, "magnetic_order": "antiferromagnetic"}, "notes_on_the_results": {"notes": ["HSE06 with spin–orbit coupling isn't set up here for magnets. The change that the coupling makes in r²SCAN would leave a gap of 1.55 eV, but what it does to this partly filled shell there needn't hold in HSE06.", "The remaining notes are on the crystal's structure and ground state.", "Against the structure on which the magnetic orders were first compared, the lowest one's relaxation strains the crystal by up to 2.1%."]}, "run_times": {"this_property": ["HSE06 single point with band energies, 2 runs (5 atoms, 108 k-points, bands at 4 k-points, spin-polarised): 43 to 83 s each on 16 vCPUs.", "PBEsol+U single point, 2 runs (5 atoms, 36 k-points, spin-polarised): 7 to 12 s each on 4 vCPUs (Intel Xeon).", "PBEsol+U search for the lowest filling of the orbitals (5 atoms, 36 k-points, spin-polarised, light settings): 24 s on 4 vCPUs (Intel Xeon).", "Together these used 36 vCPU-minutes."]}}